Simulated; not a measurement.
{"material": "amorphous Zn₀.₉Hf₀.₁O₁.₁ on Ge", "family": "amorphous insulators on silicon, germanium and other cubic channels", "design": {"channel": "Ge", "host": "Zn", "guest": "Hf", "share": 0.1, "nitrogen": 0}, "what": "one cell of amorphous Zn₀.₉Hf₀.₁O₁.₁", "formula": "Hf6Zn58O70", "method": "Quenched from the melt with the learned potential PET-MAD, which also gave the vibrations, and relaxed with its cell in r²SCAN (our DFT code). The gap with vibrations is from one snapshot, so its difference from the gap at rest is noisy. A gap is at Γ. It passes over one filled level for every 20 anions, and up to as many empty ones that are spread over fewer than ten atoms. The optical permittivity is from r²SCAN in VASP.", "check_against_measurements": {"summary": "This method failed its check, against internal photoemission from one group on 12 channels and photoemission from seven groups on silicon. Between channels, a change in the insulator's conduction edge over the channel's valence edge was 0.68 eV off (root mean square), where 0.5 was allowed and predicting no change gives 0.70. A change of insulator was 0.69 eV off for electrons, against 0.64, and 0.87 for holes, against 0.92. Without silica, both were about twice as far off as predicting no change. Against internal photoemission, the conduction edges of insulators other than silica lay 0.5 eV too low on silicon, on average, and 0.5 eV too high on germanium. Barriers for holes were 0.7 eV too high on average, and Al₂O₃'s and HfO₂'s on silicon 0.9 to 2.3 eV too high. Nine of the alloy channels weren't compared, SiGe among them. The channel's gap, which the barrier for electrons subtracts, is unchecked, as are the density, the permittivity and the bonds.", "properties": {}}, "caveats": ["By our own rule, a cell is partly crystallised if its cations' strongest Bragg peak is over half a perfect crystal's. Glassy ones have 0.15 to 0.4 of it, and some lie between.", "The hybrid's gaps of these glasses can miss those of real films by about 2 eV either way. Silica's is 9.9 eV against a measured 8.9 (Afanas'ev and Stesmans, 2000)."], "quench_ps": 15.6, "partly_crystallised": false, "density_g_cm3": 5.881, "optical_permittivity_zz": 3.997, "gap_ev": {"r2scan": 1.784, "hse06": 3.002, "dielectric_dependent_pbe0": 3.727, "dielectric_dependent_pbe0_with_vibrations": 3.537}, "cations": {"Hf": {"anions_around": 6.333, "median_bond_angstrom": 2.117}, "Zn": {"anions_around": 3.931, "median_bond_angstrom": 1.978}}, "largest_force_left_ev_angstrom": 0.021, "structure_from_learned_potential": {"lattice_angstrom": [[11.905, 0.0, 0.0], [0.0, 11.905, 0.0], [0.0, 0.0, 11.905]], "sites_fractional": [["Zn", 0.8298, 0.005, 0.1001], ["Zn", 0.3423, 0.3697, 0.4682], ["O", 0.0572, 0.4151, 0.3974], ["O", 0.366, 0.3429, 0.0324], ["O", 0.2195, 0.5259, 0.9215], ["O", 0.7593, 0.6029, 0.1371], ["Zn", 0.0232, 0.435, 0.5684], ["Zn", 0.4105, 0.9064, 0.8516], ["Zn", 0.9774, 0.6831, 0.9157], ["O", 0.0936, 0.8703, 0.5992], ["O", 0.7357, 0.0369, 0.8376], ["Zn", 0.5213, 0.297, 0.0635], ["O", 0.8565, 0.44, 0.5578], ["Zn", 0.0223, 0.9391, 0.4645], ["Zn", 0.6228, 0.8879, 0.1894], ["O", 0.3495, 0.7547, 0.2972], ["Zn", 0.5107, 0.9958, 0.6237], ["O", 0.4974, 0.1728, 0.1664], ["Zn", 0.3832, 0.2237, 0.2744], ["O", 0.7538, 0.4068, 0.3279], ["O", 0.7137, 0.4935, 0.7404], ["O", 0.7083, 0.7801, 0.2853], ["O", 0.8649, 0.718, 0.6805], ["Zn", 0.3874, 0.4807, 0.1294], ["O", 0.3024, 0.5191, 0.4236], ["O", 0.705, 0.8969, 0.0535], ["O", 0.4612, 0.4017, 0.7839], ["Zn", 0.0212, 0.7458, 0.67], ["Zn", 0.1177, 0.523, 0.7821], ["O", 0.748, 0.1411, 0.1598], ["O", 0.2913, 0.7187, 0.5362], ["Zn", 0.7965, 0.7542, 0.0794], ["Hf", 0.066, 0.2342, 0.3876], ["O", 0.0081, 0.4098, 0.7394], ["O", 0.8053, 0.2232, 0.6273], ["Zn", 0.0531, 0.8032, 0.1546], ["Zn", 0.1892, 0.0752, 0.2094], ["Zn", 0.2092, 0.5866, 0.5562], ["Zn", 0.8675, 0.4925, 0.0899], ["O", 0.0516, 0.8052, 0.3432], ["Zn", 0.3929, 0.7635, 0.1361], ["O", 0.2335, 0.4696, 0.6684], ["Zn", 0.8882, 0.1028, 0.8655], ["Zn", 0.2409, 0.6937, 0.8889], ["O", 0.4535, 0.0652, 0.4831], ["Zn", 0.5279, 0.2235, 0.5033], ["Zn", 0.7211, 0.0146, 0.4469], ["Zn", 0.4351, 0.0509, 0.0786], ["O", 0.6726, 0.1744, 0.4228], ["Zn", 0.591, 0.1225, 0.8675], ["O", 0.8669, 0.3313, 0.1035], ["Zn", 0.6115, 0.5546, 0.0926], ["Zn", 0.7212, 0.0953, 0.6823], ["Hf", 0.7644, 0.3133, 0.4828], ["O", 0.3172, 0.822, 0.9601], ["Hf", 0.111, 0.5182, 0.0647], ["O", 0.4956, 0.8135, 0.4569], ["O", 0.2859, 0.9292, 0.443], ["O", 0.4528, 0.63, 0.0768], ["Zn", 0.9171, 0.4748, 0.3292], ["O", 0.8968, 0.2418, 0.3871], ["O", 0.8642, 0.6197, 0.3911], ["O", 0.3275, 0.0734, 0.3018], ["Zn", 0.7029, 0.8819, 0.8895], ["O", 0.3494, 0.2519, 0.5805], ["Zn", 0.6224, 0.5228, 0.6], ["Zn", 0.6127, 0.4134, 0.8476], ["Zn", 0.9883, 0.3602, 0.898], ["Hf", 0.4358, 0.9373, 0.3518], ["O", 0.6225, 0.5572, 0.9308], ["O", 0.0982, 0.6868, 0.8021], ["Zn", 0.7716, 0.2418, 0.0057], ["Zn", 0.2423, 0.9335, 0.0391], ["O", 0.5487, 0.1437, 0.7018], ["Zn", 0.2723, 0.8682, 0.598], ["O", 0.1082, 0.0781, 0.4426], ["O", 0.1733, 0.9113, 0.1814], ["O", 0.4684, 0.3171, 0.3729], ["Zn", 0.2101, 0.8358, 0.3307], ["Zn", 0.8175, 0.265, 0.2438], ["O", 0.2385, 0.5046, 0.1779], ["O", 0.4876, 0.0183, 0.9306], ["O", 0.8648, 0.9425, 0.4333], ["O", 0.6322, 0.7744, 0.7844], ["Zn", 0.5769, 0.4292, 0.3279], ["Zn", 0.4828, 0.6328, 0.917], ["Hf", 0.4142, 0.66, 0.4319], ["Zn", 0.2054, 0.2996, 0.6769], ["O", 0.6867, 0.6766, 0.558], ["O", 0.6756, 0.959, 0.5982], ["O", 0.9779, 0.0735, 0.7375], ["Zn", 0.0106, 0.6801, 0.4243], ["Zn", 0.8374, 0.6057, 0.5622], ["O", 0.0486, 0.6049, 0.5583], ["O", 0.8279, 0.7397, 0.9197], ["Zn", 0.4949, 0.7364, 0.6895], ["O", 0.5615, 0.5927, 0.3576], ["Zn", 0.0036, 0.2258, 0.0888], ["O", 0.3845, 0.6595, 0.8001], ["O", 0.9317, 0.0985, 0.0181], ["Zn", 0.3855, 0.5226, 0.7016], ["Zn", 0.8339, 0.3833, 0.7289], ["O", 0.2679, 0.0918, 0.0556], ["O", 0.0751, 0.1857, 0.2267], ["O", 0.4169, 0.8817, 0.6937], ["O", 0.9028, 0.8591, 0.1546], ["Zn", 0.7358, 0.6396, 0.8245], ["O", 0.275, 0.2622, 0.8184], ["Zn", 0.4223, 0.2435, 0.7336], ["O", 0.5422, 0.4282, 0.1641], ["Zn", 0.7255, 0.6094, 0.2989], ["Zn", 0.2413, 0.2351, 0.9825], ["O", 0.0949, 0.6904, 0.0474], ["O", 0.6038, 0.9825, 0.3257], ["Zn", 0.6232, 0.1345, 0.2637], ["Zn", 0.3302, 0.4101, 0.8873], ["Zn", 0.9639, 0.2047, 0.6523], ["O", 0.4559, 0.9104, 0.1737], ["O", 0.8558, 0.2747, 0.8595], ["O", 0.2515, 0.0452, 0.6385], ["O", 0.6225, 0.271, 0.9386], ["O", 0.4771, 0.5999, 0.5916], ["O", 0.6161, 0.3738, 0.5347], ["O", 0.9654, 0.5175, 0.9573], ["O", 0.0833, 0.2704, 0.571], ["Zn", 0.7354, 0.8131, 0.6504], ["Zn", 0.1054, 0.0131, 0.6802], ["O", 0.1054, 0.3325, 0.0112], ["Zn", 0.1821, 0.4699, 0.3184], ["Zn", 0.8585, 0.8474, 0.309], ["Hf", 0.2797, 0.1057, 0.4837], ["O", 0.2406, 0.2607, 0.3834], ["Zn", 0.6429, 0.7558, 0.4294], ["O", 0.0012, 0.5104, 0.1934]]}, "structure_after_r2scan": {"lattice_angstrom": [[12.232, 0.067, -0.241], [0.067, 11.383, -0.039], [-0.241, -0.039, 12.137]], "sites_fractional": [["Zn", 0.8274, 0.999, 0.1102], ["Zn", 0.3411, 0.3707, 0.4697], ["O", 0.06, 0.4232, 0.3948], ["O", 0.3726, 0.3378, 0.0301], ["O", 0.2194, 0.5299, 0.9225], ["O", 0.7637, 0.5921, 0.1268], ["Zn", 0.0205, 0.4344, 0.565], ["Zn", 0.3834, 0.9412, 0.8357], ["Zn", 0.9781, 0.6887, 0.9135], ["O", 0.0894, 0.8767, 0.5967], ["O", 0.7382, 0.0368, 0.836], ["Zn", 0.5253, 0.2871, 0.0629], ["O", 0.8588, 0.4472, 0.5592], ["Zn", 0.0168, 0.9418, 0.46], ["Zn", 0.6199, 0.8782, 0.1855], ["O", 0.3465, 0.763, 0.3136], ["Zn", 0.5193, 0.9977, 0.6172], ["O", 0.5009, 0.1613, 0.1654], ["Zn", 0.3937, 0.2167, 0.2659], ["O", 0.7707, 0.4242, 0.3269], ["O", 0.7051, 0.4873, 0.7433], ["O", 0.6944, 0.7549, 0.2801], ["O", 0.866, 0.7281, 0.6712], ["Zn", 0.3904, 0.4704, 0.1345], ["O", 0.2902, 0.5252, 0.4327], ["O", 0.6994, 0.8926, 0.053], ["O", 0.4586, 0.4021, 0.7923], ["Zn", 0.0173, 0.7538, 0.6702], ["Zn", 0.114, 0.5146, 0.7845], ["O", 0.749, 0.1394, 0.1659], ["O", 0.2904, 0.7193, 0.5632], ["Zn", 0.7955, 0.7487, 0.0743], ["Hf", 0.0652, 0.2338, 0.3866], ["O", 0.0036, 0.3969, 0.7394], ["O", 0.8123, 0.2262, 0.6251], ["Zn", 0.0451, 0.8018, 0.1657], ["Zn", 0.1936, 0.083, 0.2023], ["Zn", 0.2049, 0.5839, 0.5655], ["Zn", 0.8808, 0.494, 0.0795], ["O", 0.064, 0.8055, 0.341], ["Zn", 0.4045, 0.7376, 0.1739], ["O", 0.2329, 0.4698, 0.6815], ["Zn", 0.8889, 0.0975, 0.8644], ["Zn", 0.2367, 0.7021, 0.8677], ["O", 0.4565, 0.0757, 0.4807], ["Zn", 0.5399, 0.2249, 0.4859], ["Zn", 0.7248, 0.0058, 0.4446], ["Zn", 0.4283, 0.0379, 0.0758], ["O", 0.68, 0.1756, 0.4152], ["Zn", 0.5934, 0.1158, 0.8701], ["O", 0.8712, 0.3291, 0.1056], ["Zn", 0.616, 0.5397, 0.0914], ["Zn", 0.7198, 0.105, 0.6846], ["Hf", 0.7763, 0.315, 0.4784], ["O", 0.263, 0.8652, 0.8999], ["Hf", 0.1187, 0.522, 0.062], ["O", 0.4965, 0.818, 0.4687], ["O", 0.2955, 0.9314, 0.4486], ["O", 0.4519, 0.6234, 0.0801], ["Zn", 0.9324, 0.4865, 0.3163], ["O", 0.8989, 0.243, 0.385], ["O", 0.8803, 0.6419, 0.3815], ["O", 0.3258, 0.0734, 0.3017], ["Zn", 0.7084, 0.8779, 0.8892], ["O", 0.3462, 0.2567, 0.5857], ["Zn", 0.6251, 0.5253, 0.5991], ["Zn", 0.6104, 0.4077, 0.8493], ["Zn", 0.989, 0.3517, 0.8976], ["Hf", 0.4394, 0.9376, 0.3546], ["O", 0.6172, 0.5592, 0.9342], ["O", 0.0878, 0.6844, 0.8003], ["Zn", 0.7778, 0.2348, 0.0058], ["Zn", 0.2202, 0.9209, 0.0322], ["O", 0.5548, 0.1476, 0.7081], ["Zn", 0.2713, 0.8791, 0.6027], ["O", 0.114, 0.0731, 0.4365], ["O", 0.1684, 0.9119, 0.1751], ["O", 0.4561, 0.3194, 0.3709], ["Zn", 0.2103, 0.8574, 0.329], ["Zn", 0.8212, 0.269, 0.2421], ["O", 0.2436, 0.4984, 0.1786], ["O", 0.4784, 0.028, 0.9287], ["O", 0.8639, 0.9322, 0.426], ["O", 0.6374, 0.7738, 0.7767], ["Zn", 0.567, 0.4337, 0.3386], ["Zn", 0.4768, 0.6319, 0.9254], ["Hf", 0.4032, 0.6653, 0.4534], ["Zn", 0.2088, 0.2913, 0.6747], ["O", 0.691, 0.6704, 0.545], ["O", 0.6784, 0.9664, 0.594], ["O", 0.0012, 0.0919, 0.7623], ["Zn", 0.0316, 0.683, 0.4293], ["Zn", 0.8437, 0.6191, 0.5483], ["O", 0.049, 0.6058, 0.5631], ["O", 0.8274, 0.7379, 0.9176], ["Zn", 0.492, 0.7444, 0.704], ["O", 0.5261, 0.593, 0.3665], ["Zn", 0.0043, 0.2236, 0.0886], ["O", 0.3844, 0.6666, 0.8069], ["O", 0.9158, 0.0974, 0.0206], ["Zn", 0.3843, 0.5251, 0.7052], ["Zn", 0.8307, 0.3863, 0.7294], ["O", 0.2687, 0.0872, 0.0586], ["O", 0.075, 0.1887, 0.2274], ["O", 0.4209, 0.8963, 0.6907], ["O", 0.8935, 0.8483, 0.1677], ["Zn", 0.7274, 0.6345, 0.8302], ["O", 0.2783, 0.2554, 0.818], ["Zn", 0.423, 0.2407, 0.7335], ["O", 0.5481, 0.421, 0.1736], ["Zn", 0.743, 0.5903, 0.287], ["Zn", 0.2437, 0.2292, 0.9764], ["O", 0.0915, 0.6993, 0.047], ["O", 0.6041, 0.9722, 0.3267], ["Zn", 0.6289, 0.1269, 0.2601], ["Zn", 0.3299, 0.4096, 0.888], ["Zn", 0.9723, 0.2226, 0.6708], ["O", 0.4562, 0.8992, 0.1775], ["O", 0.8515, 0.2771, 0.861], ["O", 0.2467, 0.0539, 0.6378], ["O", 0.6279, 0.2683, 0.9468], ["O", 0.4798, 0.6005, 0.604], ["O", 0.6242, 0.3823, 0.5079], ["O", 0.9733, 0.5162, 0.9541], ["O", 0.0823, 0.2697, 0.5691], ["Zn", 0.7301, 0.8115, 0.6445], ["Zn", 0.1079, 0.016, 0.6879], ["O", 0.1077, 0.3253, 0.0087], ["Zn", 0.1867, 0.4634, 0.3156], ["Zn", 0.8485, 0.8124, 0.3177], ["Hf", 0.281, 0.1108, 0.4841], ["O", 0.233, 0.265, 0.3904], ["Zn", 0.6234, 0.7322, 0.4156], ["O", 0.0115, 0.5169, 0.1857]]}, "run_times": ["r²SCAN and HSE06 on the channel's crystal in our DFT code (8 atoms): 44 s on 16 vCPUs (Intel Xeon).", "melt, quench and vibrations of the glass with PET-MAD, 6 runs (134 atoms): 1,139 to 3,505 s each on 4 vCPUs (AMD EPYC, Intel Xeon).", "r²SCAN relaxation of the glass in our DFT code, 6 runs (134 atoms): 157 to 312 s each on 16 vCPUs (AMD EPYC, Intel Xeon).", "levels of the glass in our DFT code, once with HSE06 and twice with dielectric-dependent PBE0, 6 runs (134 atoms): 590 to 1,061 s each on 16 vCPUs (AMD EPYC, Intel Xeon).", "melt and quench of the insulator on the channel with PET-MAD, 10 runs (268 atoms): 628 to 1,783 s each on 16 vCPUs (AMD EPYC, Intel Xeon).", "r²SCAN relaxation of the stack in our DFT code, 10 runs (268 atoms): 298 to 1,654 s each on 16 vCPUs (AMD EPYC, Intel Xeon)."]}